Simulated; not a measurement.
{"formula": "Rb2NaZn2F7", "space_group": "I4/mmm", "property": "spin–orbit splittings at the band edges", "method": {"name": "r²SCAN with spin–orbit coupling", "program": "dft", "known_error": "In our tests on 11 semiconductors with no atom heavier than tellurium, r²SCAN's split-off energies were typically 5% under the measured ones (in Carrier and Wei, arXiv:cond-mat/0403409), while its gaps are usually too narrow, and its spin splittings have had only one test against measurement (Sakano et al., arXiv:1205.3005)."}, "notes": ["The bands, and so the gap, were made self-consistent with spin–orbit coupling, with no atom moved.", "The crystal has an inversion, which with time reversal keeps every level twofold, so no band's spins are split.", "Coordinates of k are in the reciprocal axes of the conventional cell.", "The remaining notes are on the crystal's structure and ground state.", "The gap of a halide in r²SCAN is typically 25 to 35% too narrow, by our tests."], "values": {"r²SCAN_gap_without_the_coupling_eV": 4.7, "r²SCAN_gap_with_the_coupling_eV": 4.7, "valence_top_at": "near k = (0.5, 0.5, 0.08)", "conduction_bottom_at": "Γ", "valence_spin_splitting_meV": 0, "valence_spin_splitting_coefficient_α_eV_Å": 0, "conduction_spin_splitting_meV": 0, "conduction_spin_splitting_coefficient_α_eV_Å": 0}, "structure": {"cell": {"a": 4.065, "c": 21.558}, "sites": [["Rb", "4e", 0, 0, 0.1828], ["Na", "2a", 0, 0, 0], ["Zn", "4e", 0, 0, 0.4084], ["F", "2b", 0, 0, 0.5], ["F", "4e", 0, 0, 0.3148], ["F", "8g", 0, 0.5, 0.0878]], "relaxed_in": "r²SCAN", "starting_structure": "a calculated one from the Alexandria database"}, "ground_state": {"method": "r²SCAN", "program": "dft", "energy_above_hull_meV_per_atom": 51, "magnetic_order": "none"}, "notes_on_the_results": {"notes": ["Without the coupling, the valence edge at the zone-boundary point k = (0.5, 0.5, 0.5) has three levels within 18 meV. With it, the second pair of levels there lies 3.0 meV lower than the first, and the third 18 meV lower. The closest fit to one threefold level has a split-off energy of 1.4 meV. That doesn't count as a value, since unrelated levels can fit so small an energy by chance.", "Without the coupling, the conduction edge isn't a threefold level that lies clear of the other bands, so it gets no split-off energy."]}, "run_times": {"this_property": ["r²SCAN+SOC single point with band energies (12 atoms, 64 k-points, with a search for the band edges over many further k-points): 12 s on 16 vCPUs (Intel Xeon)."]}}